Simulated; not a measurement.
{"formula": "Bi4O4ICl3", "space_group": "P4mm", "property": "spin–orbit splittings at the band edges", "method": {"name": "r²SCAN with spin–orbit coupling", "program": "dft", "known_error": "In our tests on 11 semiconductors with no atom heavier than tellurium, r²SCAN's split-off energies were typically 5% under the measured ones (in Carrier and Wei, arXiv:cond-mat/0403409), while its gaps are usually too narrow, and its spin splittings have had only one test against measurement (Sakano et al., arXiv:1205.3005)."}, "notes": ["The bands, and so the gap, were made self-consistent with spin–orbit coupling, with no atom moved.", "Coordinates of k are in the reciprocal axes of the conventional cell.", "The remaining notes are on the crystal's structure and ground state.", "The gap in r²SCAN+rVV10 is typically 20 to 30% too narrow, by our tests.", "With spin–orbit coupling a gap in r²SCAN+rVV10 is usually too narrow, so it needn't be nearer the real one than the gap without."], "caution": "The crystal's structure or ground state is in some doubt; see the notes after the results.", "values": {"r²SCAN_gap_without_the_coupling_eV": 1.97, "r²SCAN_gap_with_the_coupling_eV": 1.54, "valence_top_at": "near k = (0.5, 0.01, 0)", "conduction_bottom_at": "near k = (0.01, 0.01, 0)", "valence_spin_splitting_meV": 14, "valence_spin_splitting_coefficient_α_eV_Å": 0.41, "conduction_spin_splitting_meV": 23, "conduction_spin_splitting_coefficient_α_eV_Å": 0.47}, "measured": ["Measured on Bi4Cl3IO4 (alloy, P4/nmm): band gap 2.24 eV (optical absorption edge)."], "structure": {"cell": {"a": 3.911, "c": 15.735}, "sites": [["Bi", "1a", 0, 0, 0], ["Bi", "1a", 0, 0, 0.4646], ["Bi", "1b", 0.5, 0.5, 0.1581], ["Bi", "1b", 0.5, 0.5, 0.6232], ["O", "2c", 0.5, 0, 0.0791], ["O", "2c", 0.5, 0, 0.5439], ["I", "1a", 0, 0, 0.742], ["Cl", "1a", 0, 0, 0.2423], ["Cl", "1b", 0.5, 0.5, 0.3805], ["Cl", "1b", 0.5, 0.5, 0.9151]], "relaxed_in": "r²SCAN+rVV10", "starting_structure": "a calculated one, made by putting other elements into a structure from the Materials Project or the Crystallography Open Database and relaxing it with the learned potential PET-OMat"}, "ground_state": {"method": "r²SCAN+rVV10", "program": "dft", "energy_above_hull_meV_per_atom": 7, "magnetic_order": "none"}, "notes_on_the_results": {"notes": ["Without the coupling, neither edge is a threefold level that lies clear of the other bands, so no split-off energy is given.", "Spins at the valence edge: the band's two branches lie 14 meV apart. The edge lies 0.017 Å⁻¹ from X, where time reversal makes them meet, and 3.1 meV higher than the band there. Near X they part by 2αk, with a linear coefficient α of 0.41 eV Å along [0 1 0], 0.09 along [1 0 0], and next to nothing at right angles to both. The spins keep mostly to one axis, along [1 0 0]. Their component along it makes up 96% of their squared length, with each direction of k weighted by its splitting squared. The points that are equivalent to it, or nearly, have other axes, and over them all the share is 50%. Rashba's pattern makes up 69% of the spins' squared length, with the same weights.", "Spins at the conduction edge: the band's two branches lie 23 meV apart. The edge lies 0.024 Å⁻¹ from Γ, where time reversal makes them meet, and 5.3 meV lower than the band there. Near Γ they part by 2αk, with a linear coefficient α of 0.47 eV Å across [0 0 1] and next to nothing along it. The spins circle round the point at right angles to k, in Rashba's pattern. Their component along any one axis makes up at most 50% of their squared length, with each direction of k weighted by its splitting squared. Rashba's pattern makes up 100% of the spins' squared length, with the same weights.", "The remaining notes are on the crystal's structure and ground state.", "The crystal's relaxation moved far from the starting structure."]}, "run_times": {"this_property": ["r²SCAN single point, 2 runs (12 atoms): 11 s (32 k-points) and 13 s (196 k-points) on 4 vCPUs (AMD EPYC).", "r²SCAN single point with band energies, 2 runs (12 atoms, 32 k-points): 7 s (bands at 7 k-points) and 12 s (bands at 41 k-points) on 4 vCPUs (AMD EPYC).", "r²SCAN+SOC single point with band energies (12 atoms, 32 k-points, with a search for the band edges over many further k-points): 43 s on 16 vCPUs (AMD EPYC).", "Together these used 14 vCPU-minutes."]}}